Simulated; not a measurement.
{"formula": "PtS2", "space_group": "R-3m", "property": "relaxed structure and formation energy", "method": {"name": "r²SCAN+rVV10", "program": "dft", "known_error": "On layered crystals in our tests, it missed measured formation enthalpies by 0.08 eV per atom and volumes by 1.9% on average. Its competing phases and elements may have used any of our builds. Put on one zero, their energies agreed within 0.13 meV per atom in nine of ten, but about one magnetic run in fifty ended in another state."}, "notes": ["A learned potential took the relaxation's first steps, and DFT finished it. No distortion of lower symmetry was looked for, except any that an order of spins or orbitals brings, so the crystal may be unstable against one.", "The values with spin–orbit coupling rest on a further run, with no atom moved. All the others leave it out.", "The hull is built from a list of measured and predicted phases of these elements, in the same method. Most of those were relaxed by a learned potential and then loosely by DFT, which in a few left the potential's cell as it was.", "In our tests the cohesive energies of 22 transition metals missed by 0.4 eV per atom on average, and a compound carries its elements' errors in proportion.", "A label such as S1 counts that element's sites, in the structure's order.", "The formation energy is relative to fcc Pt and orthorhombic S₈."], "caution": "Some of these results are doubtful; see the notes after them.", "values": {"formation_energy_eV_per_atom": -0.439, "energy_above_hull_meV_per_atom": 0, "cohesive_energy_eV_per_atom": 4.53, "band_gap_eV": 0.97, "gap_is_direct": false, "least_direct_gap_eV": 1.2, "density_g_per_cm3": 7.45, "volume_Å3_per_atom": 19.27, "magnetic_order": "none", "formation_energy_with_spin_orbit_eV_per_atom": -0.443, "band_gap_with_spin_orbit_eV": 1.0, "least_direct_gap_with_spin_orbit_eV": 1.24, "dimensions_of_bonding": 2, "is_polar": false, "nearest_neighbours_Å": {"Pt–S": 2.38}, "neighbours": {"Pt": "6 S (3 at 2.38 and 3 at 2.39 Å) [PtS₆ octahedron, angles 84 to 96°]", "S1": "3 Pt at 2.39 Å", "S2": "3 Pt at 2.38 Å"}, "shortest_distances_of_other_pairs_Å": {"Pt–Pt": 3.54}, "lowest_mixture_of_other_formulas": [{"formula": "PtS", "space_group": "P4_2/mmc", "share_of_atoms": 0.667, "formation_energy_eV_per_atom": -0.518, "structure_is_from": "the Materials Project"}, {"formula": "S", "share_of_atoms": 0.333}], "energy_above_that_mixture_meV_per_atom": -94}, "measured": ["Measured on PtS2 (P-3m1): band gap 0.95 eV.", "Measured on PtS2 (P-3m1): band gap 0.95 eV (layer-type structure).", "Measured on PtS2 (P-3m1): cohesive energy 4.25 eV per atom (heats of formation).", "Measured on PtS2 (P-3m1): density 7.83 g/cm³.", "Measured on PtS2 (P-3m1): density 7.66 g/cm³ (298 K).", "Measured on PtS2 (P-3m1): formation enthalpy -26 kcal/mol, or -0.376 eV/atom (298 K).", "Measured on PtS2 (P-3m1): formation enthalpy -108.8 kJ/mol.", "Measured on PtS2 (P-3m1): formation enthalpy -108.8 kJ/mol, or -0.3759 eV/atom.", "Measured on PtS2 (P-3m1): volume 18.26 Å³/atom (diffraction)."], "structure": {"cell": {"a": 3.54, "c": 31.952}, "sites": [["Pt", "6c", 0, 0, 0.0805], ["S", "6c", 0, 0, 0.214], ["S", "6c", 0, 0, 0.3754]], "relaxed_in": "r²SCAN+rVV10", "before_relaxation": {"source": "a calculated one from the Open Quantum Materials Database", "space_group": "R-3m", "cell": {"a": 3.572, "c": 34.695}, "sites": [["Pt", "6c", 0, 0, 0.0824], ["S", "6c", 0, 0, 0.2154], ["S", "6c", 0, 0, 0.3804]]}}, "notes_on_the_results": {"notes": ["Through its 6 S, Pt shares edges with 6 Pt.", "The strongest bonds, judged by their lengths, form layers, and the shortest contact between those is S–S at 3.38 Å.", "Another structure of this formula, a measured one (COD 1541044) in space group P-3m1, lies 5 meV per atom below the crystal, which counts as a tie, and its volume is about 3% smaller.", "No moments survive from a start with parallel spins.", "The band gap is indirect, from a point near k = (0.14, 0.01, 1.16) to a point near k = (0, 0.27, 1.11). At their nearest, the two edges' k-points lie 0.29 Å⁻¹ apart. The least direct gap lies at a point near k = (0, 0.25, 1.33). Here k is in the reciprocal axes of the conventional cell.", "At its size, the gap in r²SCAN+rVV10 is typically 20 to 40% too narrow, by our tests, and can be under half the real one."]}, "run_times": {"relaxation_and_ground_state": ["The learned potential PET-MAD, first guess at the structure, which DFT may not use (6 atoms): 13 s on 4 vCPUs (Intel Xeon).", "r²SCAN+rVV10 single point, 2 runs (6 atoms): 4 s (64 k-points) and 9 s (100 k-points, spin-polarised) on 4 vCPUs (AMD EPYC).", "r²SCAN+rVV10 relaxation (6 atoms, 100 k-points, 7 steps): 11 s on 4 vCPUs (AMD EPYC).", "r²SCAN+rVV10 relaxation (6 atoms, 432 k-points, 4 steps): 6 s on 16 vCPUs (AMD EPYC).", "r²SCAN+rVV10 single point with band energies, 4 runs (6 atoms, 100 k-points): from 5 s (bands at 15 k-points) to 8 s (bands at 60 k-points) on 4 vCPUs (AMD EPYC), summing to 25 s.", "r²SCAN+rVV10+SOC single point with band energies (6 atoms, 64 k-points, bands at 13 k-points): 11 s on 4 vCPUs (AMD EPYC).", "Together these used 6.5 vCPU-minutes."]}}